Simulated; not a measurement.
{"formula": "LiAgMnI4", "space_group": "I-4", "property": "magnetic ground state among collinear orders", "method": {"name": "r²SCAN+U+rVV10 (U = 1.7 eV on Mn)", "program": "dft", "known_error": "On oxides and halides with a U in our tests, it told rightly whether a magnet has a net moment or is an antiferromagnet in 158 of 184, missed measured ordered moments by 0.3 μB on average, and gave an order to 10 of 11 that really have none. Its competing phases and elements may have used any of our builds. Put on one zero, their energies agreed within 0.13 meV per atom in nine of ten, but about one magnetic run in fifty ended in another state."}, "notes": ["The moments are spins alone, and a site's is that within a sphere whose radius is about 0.4 of its atom's shortest bond.", "The values with spin–orbit coupling rest on a further run, with no atom moved and the spins started along c. All the others leave it out.", "In our tests on five chlorides and bromides, the gap in r²SCAN with a U was up to 1.5 eV too narrow.", "With spin–orbit coupling a gap in r²SCAN+U+rVV10 is usually too narrow, so it needn't be nearer the real one than the gap without."], "caution": "Some of these results are doubtful; see the notes after them.", "structure": {"cell": {"a": 6.331, "c": 12.41}, "sites": [["Li", "2a", 0, 0, 0], ["Ag", "2b", 0, 0, 0.5], ["Mn", "2c", 0, 0.5, 0.25], ["I", "8g", 0.2513, 0.2359, 0.1329]], "relaxed_in": "r²SCAN+U+rVV10 (U = 1.7 eV on Mn)", "starting_structure": "a calculated one from the Alexandria database"}, "values": {"magnetic_order": "ferromagnetic", "kind_of_order_is_decided_in_this_method": false, "net_moment_μB_per_formula_unit": 5.0, "magnetisation_T": 0.23, "site_moments_μB": {"Mn": 4.53}, "with_spin_orbit": {"sizes_of_spin_moments_μB": {"Mn": 4.53}, "net_spin_moment_μB_per_formula_unit": 5.0}, "without_it_on_the_same_k_points": {"sizes_of_spin_moments_μB": {"Mn": 4.53}, "net_spin_moment_μB_per_formula_unit": 5.0}, "list_of_orders": [{"order": "spins opposed in none of the Mn–Mn pairs at 6.33 Å and all at 7.65 Å", "energy_meV_per_magnetic_atom": -0.3}, {"order": "spins opposed in half of the Mn–Mn pairs at 6.33 Å and half at 7.65 Å", "energy_meV_per_magnetic_atom": -0.3}, {"order": "spins opposed in all of the Mn–Mn pairs at 6.33 Å and half at 7.65 Å", "energy_meV_per_magnetic_atom": -0.1}, {"order": "parallel spins", "energy_meV_per_magnetic_atom": 0}]}, "ground_state": {"method": "r²SCAN+U+rVV10", "program": "dft", "energy_above_hull_meV_per_atom": 33}, "notes_on_the_results": {"notes": ["By their coarse meshes of k-points, the list's energies can be several meV off.", "The lowest orders that were compared lie within 1 meV per magnetic atom of each other, so in this method the crystal would order only below about 10 K, if at all, unless other pairs of spins couple more strongly.", "The magnetic order is undecided, since the lowest states are too close to rank with confidence. One of them has opposed spins and no net moment, and the values are for another.", "No state is clearly lower than this one, of those found from four collinear starts. The list's distances and energies, per Mn, are from rougher runs with fewer k-points, on the structure relaxed from parallel spins. With the full k-points, and relaxed only where that promised a gain, the best other state lies 0.2 meV per Mn lower. That is so slight that parallel spins are shown by convention. The gap depends on the order: in r²SCAN+U+rVV10 and on the same k-points, another state, with opposed spins and no net moment, has a gap that is 0.27 eV wider."]}}